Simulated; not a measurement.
{"formula": "RbKBr2", "space_group": "P4/mmm", "property": "effective masses", "method": {"name": "r²SCAN+rVV10 without spin–orbit coupling or phonons, as the bare bands' conductivity masses, averaged over each edge's carriers at 300 K", "program": "The DFT code and BoltzTraP2 26.3.1", "known_error": "In our tests against HSE06 with spin–orbit coupling, r²SCAN's mean masses were 8% off for the electrons of 12 semiconductors and 13% off for the holes of nine, which were mostly too light."}, "notes": ["A carrier's mass is the harmonic mean over directions.", "The distance to the next band is the least at one k-point, among the states within 0.1 eV of the edge.", "Spin–orbit coupling splits a degenerate valence top, and can make the holes' density-of-states mass lighter.", "The remaining notes are on the crystal's structure and ground state.", "The gap of a halide in r²SCAN+rVV10 is typically 25 to 35% too narrow, by our tests."], "caution": "The crystal's structure or ground state is in some doubt; see the notes after the results.", "values": {"electron_mass_mₑ": 0.39, "electron_density_of_states_mass_mₑ": 0.38, "effective_density_of_conduction_states_at_300_K_per_cm3": 6e+18, "conduction_bottom_at": "Γ", "distance_to_the_next_conduction_band_eV": 1.11, "hole_mass_mₑ": 2.9, "hole_masses_by_direction_mₑ": {"in the ab plane": 2.7, "along c": 3.6}, "hole_density_of_states_mass_mₑ": 5.9, "effective_density_of_valence_states_at_300_K_per_cm3": 3.6e+20, "valence_top_at": "Γ", "distance_to_the_next_valence_band_eV": 0.0}, "structure": {"cell": {"a": 4.744, "c": 6.708}, "sites": [["Rb", "1a", 0, 0, 0], ["K", "1d", 0.5, 0.5, 0.5], ["Br", "1b", 0, 0, 0.5], ["Br", "1c", 0.5, 0.5, 0]], "relaxed_in": "r²SCAN+rVV10", "starting_structure": "a calculated one from the Open Quantum Materials Database"}, "ground_state": {"method": "r²SCAN+rVV10", "program": "dft", "energy_above_hull_meV_per_atom": 11, "magnetic_order": "none"}, "notes_on_the_results": {"notes": ["Two bands meet at the valence top, to within 5 meV.", "The remaining notes are on the crystal's structure and ground state.", "Another structure of this formula, one from Alexandria in space group R-3m, lies 6 meV per atom below the crystal."]}, "run_times": {"this_property": ["r²SCAN+rVV10 single point with band energies, 4 runs (4 atoms, 64 k-points): from 6 s (bands at 19 k-points) to 10 s (bands at 149 k-points) on 4 vCPUs (Intel Xeon), summing to 35 s.", "r²SCAN+rVV10 single point with band energies, 2 runs (4 atoms, 64 k-points, bands at 320 k-points): 6 s each on 16 vCPUs (Intel Xeon).", "BoltzTraP2, band interpolation and Boltzmann transport (4 atoms, 6 bands, 345 irreducible k-points): 14 s on 4 vCPUs (Intel Xeon).", "Together these used 6.5 vCPU-minutes."]}}